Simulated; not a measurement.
{"material": "Fm-3m HfN(100) on Pnnm NiSb₂(101)", "family": "joints between two conductors", "design": {"substrate": "NiSb2", "film": "HfN", "fit": 1}, "method": "One abrupt interface between two stoichiometric slabs in vacuum, at 0 K, with the film strained to the substrate. Indices are on the axes of each space group's standard setting. Each crystal was relaxed beforehand in r²SCAN+rVV10 in VASP. The learned potential PET-MAD ranked its faces and endings, and with D3 chose the arrangement, and but for magnetic metals and some other magnets set the film's thinning and inner displacements and each slab's far face, which DFT holds as they are. r²SCAN+rVV10 in our DFT code (PAW, 480 eV, dipole correction) relaxed up to 6 Å on each side of the interface, and the same atoms of each slab alone, for up to three pairs of endings. The values are those of the pair with the highest work of separation less the cost of its two cuts, which is the potential's less what the bare slabs gain in DFT.", "check_against_measurements": {"summary": "The works were compared with published values for 30 pairs. The 6 pairs of solid elements, whose values rest on estimated surface energies, were 0.27 J/m² off (root mean square), but the 24 of a metal on a carbide, nitride or boride, mostly measured as liquid drops and then raised by 28% (the median by which the solid metals' calculated surface energies exceed their liquids' measured surface tensions), were 1.3 J/m² too high on average, and their differences hardly beat predicting none (1.15 against 1.26 J/m²). The work functions of 41 faces, nearly all of elements, were 0.31 eV off, and 0.11 eV too low on average. Works between other compounds, and the distance, are unchecked. About a fifth of the library was added after this comparison: most of its magnets, ordered alloys and semimetals, every crystal of over 24 atoms, and those with Pr, Nd or a noble gas.", "properties": {"work of separation": {"bar": "missed, with an error in a change of 1.18 J/m², against a bar of 0.45 and 1.44 for predicting no change", "least_change_taken_as_resolved": "1.45 J/m²"}, "contact potential": {"bar": "missed, with an error in a change of 0.41 eV, against a bar of 0.30 and 0.82 for predicting no change", "least_change_taken_as_resolved": "0.45 eV"}}}, "warnings": ["Nothing tests how far the two crystals would react in time, or whether this interface could be grown. Other faces, endings or oxygen contents can give very different values."], "substrate": {"formula": "NiSb2", "space_group": "Pnnm", "lattice_lengths_A": [5.172, 6.294, 3.848], "face": "(101)", "cells_in_the_ending": 1, "outer_planes_before_relaxing": "Sb₂, Ni₂ at 0.7 Å, Sb₂ at 1.4 Å", "on_the_relaxed_bare_face": "each element's outermost atom lies at a depth of 0.0 Å for Sb and 0.7 Å for Ni", "bare_work_function_eV": 4.72}, "film": {"formula": "HfN", "space_group": "Fm-3m", "lattice_lengths_A": [4.514, 4.514, 4.514], "face": "(100)", "cells_in_the_ending": 1, "outer_planes_before_relaxing": "HfN, HfN at 2.3 Å", "on_the_relaxed_bare_face": "each element's outermost atom lies at a depth of 0.0 Å for N and 0.2 Å for Hf", "note": "The lattice lengths are the unstrained crystal's, and the bare levels the strained film's.", "bare_work_function_eV": 2.15}, "fit": "4 cells of HfN(100) on 1 of NiSb₂(101), with [01-1] along [010], in 40.6 Å² and 72 atoms; the film is strained by +1.0% and −1.4% in the plane and +0.3% along its normal", "values": {"work_of_separation_J_per_m2": 1.82, "shortest_distance_across_A": 2.84, "contact_potential_eV": -2.57}, "standard_errors": {}, "definitions": {"work_of_separation_J_per_m2": "The energy to part the interface into two relaxed slabs, with the film still strained.", "shortest_distance_across_A": "The shortest distance between an atom of the substrate and one of the film.", "contact_potential_eV": "The film's work function less the substrate's, on the bare faces that join."}, "search": ["the learned potential PET-MAD, with D3's dispersion, relaxed 32 placings, and has a work of separation of 1.76 J/m² for this one", "NiSb₂ ends, before relaxing and in one cell of its face, in Sb₂, Ni₂ at 0.7 Å, Sb₂ at 1.4 Å", "HfN ends, before relaxing and in one cell of its face, in HfN, HfN at 2.3 Å"], "other_endings": [], "bonding": "shortest distance across 2.84 Å (Hf–Ni, the film's atom first); contacts within 1.17 times their covalent radii and 0.7 Å of both atoms' shortest: Hf–Ni 4.9 per nm² at 2.84–2.85 Å, Hf–Sb 14.8 per nm² at 2.91–3.52 Å", "structure": {"cell_A": [[6.294, 0.0, 0.0], [0.0, 6.446, 0.0], [0.0, 0.0, 38.4]], "symbols": "Sb Sb Ni Ni Sb Sb Sb Sb Ni Ni Sb Sb Sb Sb Ni Ni Sb Sb Sb Sb Ni Ni Sb Sb Hf N Hf N Hf N Hf N Hf N Hf N Hf N Hf N Hf N Hf N Hf N Hf N Hf N Hf N Hf N Hf N Hf N Hf N Hf N Hf N Hf N Hf N Hf N Hf N", "substrate_atoms": 24, "positions_from_the_learned_potential_A": [[2.21, 5.51, 7.01], [0.94, 2.29, 7.0], [0.05, 0.08, 7.8], [3.09, 3.31, 7.8], [4.01, 0.98, 8.18], [5.43, 4.2, 8.18], [2.24, 3.59, 10.08], [0.9, 0.37, 10.08], [6.27, 4.51, 10.67], [3.16, 1.29, 10.67], [4.03, 5.44, 11.36], [5.41, 2.21, 11.36], [2.28, 1.39, 13.09], [0.87, 4.62, 13.09], [0.02, 2.3, 13.75], [3.13, 5.53, 13.75], [4.05, 3.23, 14.38], [5.39, 0.01, 14.38], [2.22, 5.58, 16.22], [0.94, 2.35, 16.21], [6.26, 0.1, 16.83], [3.19, 3.33, 16.83], [3.98, 1.01, 17.36], [5.47, 4.24, 17.36], [4.72, 1.94, 31.19], [3.15, 3.55, 31.4], [3.14, 3.55, 29.03], [4.72, 1.94, 29.05], [4.72, 1.94, 26.78], [3.14, 3.55, 26.78], [3.14, 3.55, 24.53], [4.72, 1.94, 24.55], [4.72, 1.94, 22.28], [3.14, 3.55, 22.18], [3.19, 3.52, 19.61], [4.75, 1.96, 20.12], [1.57, 1.94, 31.19], [0.0, 3.55, 31.4], [6.29, 3.55, 29.03], [1.57, 1.94, 29.05], [1.57, 1.94, 26.78], [6.29, 3.55, 26.78], [0.0, 3.55, 24.52], [1.57, 1.94, 24.53], [1.57, 1.94, 22.26], [6.29, 3.56, 22.22], [0.03, 3.54, 20.04], [1.55, 1.93, 20.02], [4.72, 5.16, 31.19], [3.15, 0.33, 31.4], [3.14, 0.33, 29.03], [4.72, 5.16, 29.05], [4.72, 5.16, 26.78], [3.14, 0.33, 26.78], [3.14, 0.33, 24.52], [4.72, 5.16, 24.55], [4.71, 5.16, 22.28], [3.14, 0.34, 22.22], [3.11, 0.32, 20.03], [4.68, 5.18, 20.12], [1.57, 5.16, 31.19], [0.0, 0.33, 31.4], [6.29, 0.33, 29.03], [1.57, 5.16, 29.05], [1.57, 5.16, 26.78], [6.29, 0.33, 26.78], [6.29, 0.33, 24.53], [1.57, 5.16, 24.53], [1.57, 5.16, 22.26], [6.29, 0.32, 22.17], [6.24, 0.3, 19.63], [1.59, 5.15, 20.02]], "relaxed_positions_A": [[2.21, 5.51, 7.01], [0.94, 2.29, 7.0], [0.05, 0.08, 7.8], [3.09, 3.31, 7.8], [4.01, 0.98, 8.18], [5.43, 4.2, 8.18], [2.24, 3.59, 10.08], [0.9, 0.37, 10.08], [6.27, 4.51, 10.67], [3.16, 1.29, 10.67], [4.03, 5.44, 11.36], [5.41, 2.21, 11.36], [2.28, 1.37, 13.09], [0.87, 4.59, 13.09], [0.02, 2.27, 13.76], [3.13, 5.5, 13.76], [4.06, 3.21, 14.41], [5.38, -0.02, 14.41], [2.22, 5.57, 16.25], [0.93, 2.35, 16.25], [6.26, 0.1, 16.86], [3.18, 3.33, 16.86], [4.0, 1.03, 17.34], [5.44, 4.25, 17.34], [4.72, 1.93, 31.19], [3.15, 3.54, 31.39], [3.15, 3.54, 29.03], [4.72, 1.93, 29.05], [4.72, 1.93, 26.77], [3.14, 3.54, 26.77], [3.14, 3.54, 24.49], [4.71, 1.93, 24.56], [4.72, 1.93, 22.27], [3.14, 3.54, 22.13], [3.18, 3.51, 19.69], [4.76, 1.95, 20.11], [1.58, 1.93, 31.19], [0.0, 3.54, 31.39], [6.29, 3.54, 29.03], [1.57, 1.93, 29.05], [1.57, 1.93, 26.77], [6.29, 3.54, 26.77], [0.0, 3.54, 24.47], [1.57, 1.93, 24.56], [1.57, 1.93, 22.27], [6.29, 3.54, 22.19], [0.02, 3.53, 20.01], [1.56, 1.92, 20.01], [4.72, 5.15, 31.19], [3.15, 0.32, 31.39], [3.15, 0.32, 29.03], [4.72, 5.15, 29.05], [4.72, 5.15, 26.77], [3.14, 0.32, 26.77], [3.14, 0.32, 24.47], [4.72, 5.15, 24.56], [4.71, 5.15, 22.27], [3.14, 0.32, 22.19], [3.12, 0.3, 20.01], [4.68, 5.17, 20.11], [1.58, 5.15, 31.19], [0.0, 0.32, 31.39], [6.29, 0.32, 29.03], [1.57, 5.15, 29.05], [1.57, 5.15, 26.77], [6.29, 0.32, 26.77], [6.29, 0.32, 24.49], [1.57, 5.15, 24.56], [1.57, 5.15, 22.27], [6.29, 0.31, 22.12], [6.25, 0.29, 19.7], [1.58, 5.14, 20.01]], "largest_force_eV_per_A": 0.05}, "run_times": ["structure search with the learned potential PET-MAD and D3 (72 atoms): 96 s on 16 vCPUs (AMD EPYC).", "r²SCAN+rVV10 relaxation of a slab in our DFT code, 3 runs (24 to 72 atoms): 42 to 413 s each on 16 vCPUs (AMD EPYC, Intel Xeon).", "r²SCAN+rVV10 single point of a slab in our DFT code, 3 runs (24 to 72 atoms): 46 to 615 s each on 16 vCPUs (Intel Xeon)."]}